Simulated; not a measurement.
{"formula": "BaYCoMnO5", "space_group": "Cm", "property": "magnetic ground state among collinear orders", "method": {"name": "r²SCAN+U (U = 2.3 eV on Co and 1.7 eV on Mn)", "program": "dft", "known_error": "On oxides and halides with a U in our tests, it told rightly whether a magnet has a net moment or is an antiferromagnet in 158 of 184, missed measured ordered moments by 0.3 μB on average, and gave an order to 10 of 11 that really have none. Its competing phases and elements may have used any of our builds. Put on one zero, their energies agreed within 0.13 meV per atom in nine of ten, but about one magnetic run in fifty ended in another state."}, "notes": ["The moments are spins alone, and a site's is that within a sphere whose radius is about 0.4 of its atom's shortest bond.", "A label such as O6 counts that element's sites, in the structure's order.", "The polarisation is averaged over about 0.1 eV.", "Moments that are too large can reverse the polarisation's sign, as they do in iron.", "With a U, an order of the d orbitals can distort a crystal far more than it really does."], "caution": "Some of these results are doubtful; see the notes after them.", "structure": {"cell": {"a": 7.813, "b": 7.776, "c": 8.54, "beta": 117.19}, "sites": [["Ba", "2a", 0, 0, 0], ["Ba", "2a", 0.4988, 0, 0.0013], ["Y", "2a", 0.2388, 0, 0.4839], ["Y", "2a", 0.7374, 0, 0.4829], ["Co", "4b", 0.3759, 0.2511, 0.2551], ["Mn", "4b", 0.109, 0.25, 0.7244], ["O", "2a", 0.0855, 0, 0.6777], ["O", "2a", 0.3999, 0, 0.3078], ["O", "2a", 0.5855, 0, 0.6773], ["O", "2a", 0.9006, 0, 0.3085], ["O", "4b", 0.1467, 0.2501, 0.303], ["O", "4b", 0.2387, 0.2501, 0.988], ["O", "4b", 0.3341, 0.25, 0.6748]], "relaxed_in": "r²SCAN+U (U = 2.3 eV on Co and 1.7 eV on Mn)", "starting_structure": "a calculated one from the Materials Project"}, "values": {"magnetic_order": "ferrimagnetic", "kind_of_order_is_decided_in_this_method": false, "net_moment_μB_per_formula_unit": 1.55, "magnetisation_T": 0.16, "site_moments_μB": {"Co": -2.33, "Mn": 3.52, "O6": 0.04}, "spin_polarisation_at_fermi_level_percent": 39, "list_of_orders": [{"order": "the ground state's order (spins opposed in all of the Co–Mn pairs at 3.59 Å, none of the Co–Co pairs at 3.90 Å, none of the Mn–Mn pairs at 3.90 Å and all of the Co–Mn pairs at 4.05 Å)", "energy_meV_per_magnetic_atom": -43}, {"order": "spins opposed in none of the Co–Mn pairs at 3.59 Å, none of the Co–Co pairs at 3.90 Å, none of the Mn–Mn pairs at 3.90 Å and all of the Co–Mn pairs at 4.05 Å", "energy_meV_per_magnetic_atom": -34}, {"order": "spins opposed in all of the Co–Mn pairs at 3.59 Å, none of the Co–Co pairs at 3.90 Å, none of the Mn–Mn pairs at 3.90 Å and none of the Co–Mn pairs at 4.05 Å", "energy_meV_per_magnetic_atom": -10.9}, {"order": "parallel spins", "energy_meV_per_magnetic_atom": 0}, {"order": "spins opposed in all of the Co–Mn pairs at 3.59 Å, all of the Co–Co pairs at 3.90 Å, all of the Mn–Mn pairs at 3.90 Å and all of the Co–Mn pairs at 4.05 Å", "energy_meV_per_magnetic_atom": 67}]}, "ground_state": {"method": "r²SCAN+U", "program": "dft", "energy_above_hull_meV_per_atom": 40}, "notes_on_the_results": {"notes": ["By their coarse meshes of k-points, the list's energies can be several meV off.", "The crystal's structure is within 0.1 Å of space group P4mm.", "The crystal's relaxation began in space group Fmm2 with 18 atoms in the primitive cell, and didn't keep that symmetry.", "Another structure of this formula, one from the Materials Project in space group P4/nmm, lies 31 meV per atom below the crystal.", "Spins are opposed in all of the Co–Mn pairs at 3.55 Å and in all at 3.58 Å. The pairs that O bridges at over 140° are Co–O–Co at 3.87 to 3.93 Å (156 to 159°), all parallel; Mn–O–Mn at 3.89 Å (159°) and 3.91 Å (158°), all parallel; and Co–O–Mn at 4.02 Å (179°) and 4.04 Å (178°), all opposed.", "This is the lowest state found from 14 collinear starts. The list's distances and energies, per Co or Mn atom, are from rougher runs with fewer k-points, on the structure relaxed from parallel spins. With the two compared states relaxed and with the full k-points, this state lies 48 meV per Co or Mn atom below parallel spins. The list leaves out further states, from −1.9 up.", "The electrons with a U may settle in several states, and this is the lowest that a search found in this cell. The orbitals with a U have less symmetry than the starting structure, and the atoms were free to follow. A run that starts from free atoms' orbitals, with high parallel spins, ends instead in another metallic state. That lies 9 meV per atom above the lowest state that a search of the orbitals finds, with both on a starting guess that a learned potential had relaxed and DFT hadn't.", "The crystal comes out as a metal with its U, which suits insulators: a U favours moments, and an order of charges or orbitals that would open a gap can be missed."]}}